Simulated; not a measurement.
{"formula": "La3Mg2Pt2AuIn", "space_group": "Amm2", "property": "Bader charges", "method": {"name": "r²SCAN, with Bader's analysis of the density", "program": "our DFT code", "known_error": "In our tests on over 100 crystals, our DFT code's and VASP's mean charges of an element differed by 0.01 e in the median, and by about 0.3 e at most, in perchlorates, where our DFT code's match a calculation with all the electrons."}, "notes": ["A Bader charge is not an oxidation state: in a salt it's usually smaller, and in an alloy it also counts how the atoms share the space.", "Our own script averages the atoms' charges, and gives any maximum of the density on a bond between two like atoms of a non-metal or metalloid to those atoms.", "Electrons between the atoms, as in an electride, count as an atom's unless the density has a maximum there.", "The values leave out spin–orbit coupling."], "values": {"mean_charges_e": {"La": 1.43, "Mg": 1.39, "Pt": -2.18, "Au": -2.46, "In": -0.25}, "mean_basin_volumes_Å3": {"La": 23.0, "Mg": 8.1, "Pt": 34.6, "Au": 37.8, "In": 25.3}}, "structure": {"cell": {"a": 4.192, "b": 13.377, "c": 7.757}, "sites": [["La", "2a", 0, 0, 0], ["La", "4d", 0, 0.2079, 0.3626], ["Mg", "4e", 0.5, 0.1214, 0.694], ["Pt", "4e", 0.5, 0.1685, 0.0694], ["Au", "2a", 0, 0, 0.5919], ["In", "2b", 0.5, 0, 0.335]], "relaxed_in": "r²SCAN", "starting_structure": "a calculated one from the Open Quantum Materials Database"}, "ground_state": {"method": "r²SCAN", "program": "our DFT code", "energy_above_hull_meV_per_atom": 0, "magnetic_order": "none"}, "run_times": {"this_property": ["Our DFT code, r²SCAN single point with Bader charges (9 atoms, 384 k-points): 65 s on 4 vCPUs (AMD EPYC)."]}}